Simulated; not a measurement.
{"formula": "ScV4Ru5", "space_group": "P4/mmm", "property": "magnetic ground state among collinear orders", "method": {"name": "r²SCAN", "program": "dft", "known_error": "On metals of V to Ni other than oxides and halides in our tests, it told rightly whether a magnet has a net moment or is an antiferromagnet in 82 of 96, made strong magnets' net moments 14% too large on average, and gave moments to 13 of 22 that have no magnetic order. Its competing phases and elements may have used any of our builds. Put on one zero, their energies agreed within 0.13 meV per atom in nine of ten, but about one magnetic run in fifty ended in another state."}, "notes": ["The moments are spins alone, and a site's is that within a sphere whose radius is about 0.4 of its atom's shortest bond.", "A label such as V1 counts that element's sites, in the structure's order.", "Plain r²SCAN's moments in the antiferromagnetic metals that we tested were about right where the measured ones are large, but 1 to 2 μB too high where those are about 2 μB or less. Plain r²SCAN also gives moments, small or large, to many metals that have no magnetic order."], "caution": "Some of these results are doubtful; see the notes after them.", "structure": {"cell": {"a": 3.021, "c": 15.287}, "sites": [["Sc", "1a", 0, 0, 0], ["V", "2g", 0, 0, 0.2058], ["V", "2g", 0, 0, 0.4022], ["Ru", "1d", 0.5, 0.5, 0.5], ["Ru", "2h", 0.5, 0.5, 0.1148], ["Ru", "2h", 0.5, 0.5, 0.3082]], "relaxed_in": "r²SCAN", "starting_structure": "a calculated one from the Alexandria database"}, "values": {"magnetic_order": "antiferromagnetic", "kind_of_order_is_decided_in_this_method": false, "net_moment_μB_per_formula_unit": 0.0, "site_moments_μB": {"V1": [0.6, -0.6], "V2": [0.74, -0.74], "Ru1": [0.11, -0.11], "Ru2": [0.13, -0.13], "Ru3": [0.11, -0.11]}, "list_of_orders": [{"order": "the ground state's order (spins opposed in none of the V2–V2 pairs at 2.99 Å, none of the V1–V1 pairs at 3.02 Å, none at 4.27 Å and all at 6.29 Å)", "energy_meV_per_magnetic_atom": -0.6}, {"order": "parallel spins", "energy_meV_per_magnetic_atom": 0}, {"order": "spins opposed in none of the V2–V2 pairs at 2.99 Å, half of the V1–V1 pairs at 3.02 Å, all at 4.27 Å and all at 6.29 Å (0.2 to 0.6 μB on V)", "energy_meV_per_magnetic_atom": 13.6}, {"order": "spins opposed in all of the V2–V2 pairs at 2.99 Å, none of the V1–V1 pairs at 3.02 Å, none at 4.27 Å and all at 6.29 Å (0.5 μB on V)", "energy_meV_per_magnetic_atom": 16.1}]}, "ground_state": {"method": "r²SCAN", "program": "dft", "energy_above_hull_meV_per_atom": 21}, "notes_on_the_results": {"notes": ["By their coarse meshes of k-points, the list's energies can be several meV off.", "The magnetic order is undecided, since the lowest states are too close to rank with confidence. One of them has a net moment of 2.3 μB per formula unit, and the values are for another. Spins are parallel out to 6.04 Å, and opposed in all of the V1–V1 pairs at 6.29 Å and in none of the V1–V2 pairs at 6.71 Å.", "This is the lowest state found from 28 collinear starts. The list's distances and energies, per V, are from rougher runs with fewer k-points, on the structure relaxed from parallel spins. With the full k-points, and relaxed only where that promised a gain, this state lies 1.1 meV per V below parallel spins. Relaxing this order promised next to no gain, so its structure is the one to which the parallel start relaxed. The list leaves out further states, from +13.9 up."]}}